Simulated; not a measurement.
{"formula": "RbBaGaF6", "space_group": "P-31c", "property": "Bader charges", "method": {"name": "r²SCAN, with Bader's analysis of the density", "program": "our DFT code", "known_error": "In our tests on over 100 crystals, our DFT code's and VASP's mean charges of an element differed by 0.01 e in the median, and by about 0.3 e at most, in perchlorates, where our DFT code's match a calculation with all the electrons."}, "notes": ["A Bader charge is not an oxidation state: in a salt it's usually smaller, and in an alloy it also counts how the atoms share the space.", "Our own script averages the atoms' charges, and gives any maximum of the density on a bond between two like atoms of a non-metal or metalloid to those atoms.", "The remaining notes are on the crystal's structure and ground state.", "The gap of a halide in r²SCAN is typically 25 to 35% too narrow, by our tests."], "values": {"mean_charges_e": {"Rb": 0.91, "Ba": 1.76, "Ga": 2.19, "F": -0.81}, "mean_basin_volumes_Å3": {"Rb": 26.5, "Ba": 27.0, "Ga": 6.5, "F": 15.7}}, "structure": {"cell": {"a": 6.44, "c": 8.575}, "sites": [["Rb", "2b", 0, 0, 0], ["Ba", "2c", "1/3", "2/3", 0.25], ["Ga", "2d", "2/3", "1/3", 0.25], ["F", "12i", 0.0846, 0.4231, 0.6282]], "relaxed_in": "r²SCAN", "starting_structure": "a calculated one from the Alexandria database"}, "ground_state": {"method": "r²SCAN", "program": "our DFT code", "energy_above_hull_meV_per_atom": 69, "magnetic_order": "none"}, "run_times": {"this_property": ["Our DFT code, r²SCAN single point with Bader charges (18 atoms, 150 k-points): 19 s on 4 vCPUs (Intel Xeon)."]}}